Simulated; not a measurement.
{"material": "amorphous Hf₅₈Ta₃₀Si₁₂ oxide", "nominal_atomic_percent": {"Hf": 18.41, "O": 68.25, "Si": 3.81, "Ta": 9.52}, "how_its_cells_were_made": "The learned potential PET-MAD-S 1.6 cooled 6 melts of about 104 atoms (starting temperature 3900 to 4500 K) at 87 to 99 K/ps, with its pressure corrected to DFT's, to 45% of their starting temperature, and then to 300 K in a few ps. VASP, in r²SCAN+rVV10 without spin, then relaxed each glass's atoms and volume at 0 K. Springs kept the hot anions from pairing. So fast a quench leaves more disorder than a real glass has, and the composition may really crystallise or unmix.", "cells": 6, "density": {"method": "The volume that VASP's r²SCAN+rVV10 gave after the learned potential's quench.", "known_error": "It was 4% from the measured density (root mean square) in 45 oxide glasses and dense films.", "g_per_cm3": 7.92}, "thermal_conductivity": {"method": "Calculated by the harmonic theory of Allen and Feldman, in r²SCAN+rVV10 without spin, by our plane-wave PAW DFT code. That relaxed each cell's atoms again at its volume, to 0.003 eV/Å, and found its force constants by perturbation theory, at 500 eV and Γ. They were interpolated to 4×4×4 wavevectors, with the long-ranged forces of the Born charges. A mode's diffusivity sums its couplings to the others by the heat flux, and we gave that sum's delta function a Gaussian's standard deviation of 1.1 to 1.2 meV, which is four spacings of the lower half of the modes. The modes have Bose–Einstein statistics, and the structure is frozen at every temperature. Anharmonicity, the long free paths of sound waves, any electrons' heat and a film's interfaces are left out.", "known_error": "It usually reads low, and it failed its check on films. For about 55 bulk oxide glasses at room temperature, it gave a median 0.8 of the measured value, and 0.65 to 1.1 for eight in ten. About a quarter of those were measured as diffusivities, which we multiplied by our own heat capacities. For 19 oxide and nitride films the median was 0.8 too, but that range was 0.5 to 1.6, and it predicted the changes between one laboratory's films no better than assuming none. In–Zn and In–Ga–Zn oxides read 0.45 to 0.75, and no oxide of Hf or Zr could be checked. Other temperatures are nearly unchecked, and the cold values can be much lower still, as Si₃N₄'s was at 100 K.", "numerical_tests": "In tests on three to fourteen oxide cells each, other k-points, a higher cutoff or HSE06 moved the value at 300 K by under 2%. Twice the atoms moved Al₂O₃'s by 2%, and SiO₂'s by −1 ± 8%. VASP's force constants, with our own sum, agreed within 3% in two cells.", "at_300_k_w_per_m_k": 0.702, "its_standard_error_over_the_cells": 0.03, "by_cell_at_300_k_w_per_m_k": {"1": 0.66, "2": 0.737, "3": 0.813, "4": 0.642, "5": 0.692, "6": 0.667}, "thermal_diffusivity_at_300_k_mm2_per_s": 0.302, "by_temperature_w_per_m_k": {"100 K": 0.355, "150 K": 0.481, "200 K": 0.576, "250 K": 0.648, "300 K": 0.702, "400 K": 0.771, "500 K": 0.812, "600 K": 0.836}}, "minimum_thermal_conductivity": {"method": "Cahill and Pohl's formula, for comparison, with the speeds of sound from Voigt's averages of VASP's r²SCAN+rVV10 elastic constants. For those a learned potential proposed how the ions follow a strain.", "known_error": "For about 75 oxides and nitrides, the value at 300 K was a median 1.0 times the measured one, and 0.7 to 1.6 for eight in ten. Such cells' Young's moduli average about a fifth under the measured ones, so the speeds are probably a tenth low.", "longitudinal_and_transverse_speeds_km_per_s": [4.35, 2.4], "at_300_k_w_per_m_k": 0.84, "at_high_temperature_w_per_m_k": 0.92}, "thermodynamics": {"method": "Our harmonic sums over the same r²SCAN+rVV10 modes of our DFT code, at constant volume.", "known_error": "They weren't checked against measurements. They leave out anharmonicity, expansion, the glass transition and the configurational entropy.", "heat_capacity_j_per_g_k": {"100 K": 0.124, "150 K": 0.183, "200 K": 0.229, "250 K": 0.265, "300 K": 0.292, "400 K": 0.329, "500 K": 0.35, "600 K": 0.364}, "vibrational_entropy_at_300_k_j_per_k_and_mole_of_atoms": 19.6, "zero_point_energy_mev_per_atom": 73.4}, "vibrations": {"method": "Our sums over the same harmonic r²SCAN+rVV10 modes and Allen–Feldman diffusivities of our DFT code, with the cells pooled. A participation ratio is 1 where all atoms share a mode's energy equally.", "known_error": "They weren't checked against measurements. In four cells of various glasses, VASP's wavenumbers agreed within about 5 cm⁻¹ (root mean square). So small a cell describes the lowest band poorly, and overstates a localised mode's participation ratio.", "columns": ["per cent of the modes", "their mean diffusivity in mm²/s", "per cent of the conductivity at 300 K", "their mean participation ratio at Γ", "per cent of the infrared intensity at Γ, by the Born charges of every cell"], "by_wavenumber_per_cm": {"0 to 100": [10.1, 0.508, 23.0, 0.23, 0.6], "100 to 200": [18.2, 0.322, 25.5, 0.31, 3.5], "200 to 300": [15.0, 0.248, 14.9, 0.35, 11.4], "300 to 400": [12.6, 0.264, 12.0, 0.32, 18.9], "400 to 500": [12.2, 0.246, 9.4, 0.29, 16.6], "500 to 600": [10.4, 0.234, 6.4, 0.25, 16.3], "600 to 700": [7.7, 0.272, 4.5, 0.23, 11.7], "700 to 800": [5.1, 0.316, 2.8, 0.22, 7.1], "800 to 900": [4.1, 0.174, 1.0, 0.13, 5.5], "900 to 1000": [2.8, 0.105, 0.3, 0.07, 3.9], "1000 to 1100": [1.5, 0.09, 0.1, 0.05, 3.9], "1100 to 1200": [0.1, 0.144, 0.0, 0.02, 0.5]}}, "dielectric_response": {"method": "Perturbation theory in r²SCAN+rVV10 by our DFT code, on a shifted 2×2×2 mesh, with the ions' part from the harmonic modes at Γ. One soft mode can dominate that part in a cell, so these are medians over every cell.", "known_error": "These weren't themselves checked against measurements. In 356 oxide cells both constants were a median 2% above those of a method in VASP, whose static constant erred by about 25% against measured oxides. That one was 1.6 to 1.8 times too high for five of nine films with much La or Zr, and only 0.4 to 0.6 of the four highest measured constants, those of Nb₂O₅, SrTa₂O₆, LaLuO₃ and a bismuth borate.", "electronic_dielectric_constant": 3.99, "static_dielectric_constant": 15.9, "mean_born_charges_e": {"Hf": 5.02, "O": -2.35, "Si": 3.74, "Ta": 5.72}}, "run_times": ["r²SCAN+rVV10 relaxation, perturbation theory with a field and Allen–Feldman sums in our DFT code, 6 runs (101 to 104 atoms): 770 to 975 s each on 16 vCPUs (AMD EPYC)."]}